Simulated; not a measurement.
{"formula": "LaPt2Zn3", "space_group": "P6/mmm", "property": "surface energy and work function", "of": {"face": "(1 0 -1 1)", "termination": "half a plane of Zn, with Pt at 0.52 Å beneath it as cut"}, "method": {"name": "r²SCAN on a slab", "program": "dft", "known_error": "In our r²SCAN tests, work functions were 0.2 eV too low on average and up to 0.7 (37 faces of 16 crystals), and five elements' mean surface energies within 21% of measurement; compounds' are untested."}, "notes": ["The surface stress is rough: in our test on one face of a metal, it went from 0.8 to 1.9 N/m with the mesh and the thickness.", "The cut leaves half of one plane on each side, and a face that ends in a whole plane can have very different values.", "The slab is bare and stoichiometric. A learned potential (PET-OMat) chose its cut and starting positions, from which r²SCAN relaxed it. A reconstruction may have been missed, and no other thickness was tried.", "The values leave out spin–orbit coupling."], "structure": {"cell": {"a": 5.461, "c": 4.21}, "sites": [["La", "1a", 0, 0, 0], ["Pt", "2c", "1/3", "2/3", 0], ["Zn", "3g", 0.5, 0, 0.5]], "relaxed_in": "r²SCAN", "starting_structure": "a calculated one from the Open Quantum Materials Database", "slab": {"atoms": 60, "thickness_A": 15.7, "surface_cell": {"a": 6.9, "b": 10.35, "gamma": 75.6}}}, "values": {"surface_energy_J_per_m2": 1.3, "work_function_eV": 4.06, "tensile_surface_stress_averaged_over_directions_N_per_m": 1.3, "outer_atoms_move_out_from_slab_middle_A": {"Zn": -0.13}}, "ground_state": {"method": "r²SCAN", "program": "dft", "energy_above_hull_meV_per_atom": 29, "magnetic_order": "none"}, "notes_on_the_results": {"notes": ["The cut breaks 17.3 La–Zn (3.45 Å), 17.3 Pt–Zn (2.63 Å), 5.8 La–Pt (3.15 Å), 5.8 Pt–Pt (3.15 Å) and 5.8 Zn–Zn (2.73 Å) bonds per nm², for the two new faces together.", "Another cut of this face gives 1.31 J/m², as the mean of its two sides."]}, "run_times": {"this_property": ["The learned potential PET-OMat, first guess at the structure, which DFT may not use (6 atoms): 11 s on 4 vCPUs (AMD EPYC).", "The learned potential PET-OMat, screening and relaxations of candidate slabs, 3 runs (at most 112 atoms): from 36 s (1 face) to 3.0 min (12 faces) on 16 vCPUs (Intel Xeon), summing to 4.5 min.", "r²SCAN relaxation in a fixed cell, 5 runs (cell with vacuum): from 11 s (24 atoms, 49 k-points, 4 steps) to 1.8 min (30 atoms, 49 k-points, 5 steps) on 16 vCPUs, summing to 4.4 min.", "r²SCAN single point, 7 runs: from 12 s (24 atoms, 100 k-points, cell with vacuum) to 4.3 min (60 atoms, 48 k-points, cell with vacuum) on 16 vCPUs, summing to 8.0 min.", "r²SCAN single point, 3 runs (6 atoms): from 19 s (1,600 k-points) to 76 s (2,100 k-points) on 4 vCPUs (Intel Xeon), summing to 2.7 min.", "Together these used 4.7 vCPU-hours.", "These runs were for 5 cuts of its faces together."]}}